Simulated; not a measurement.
{"formula": "Sn4TeS3", "space_group": "Pmn2_1", "property": "Mössbauer parameters", "of": {"nucleus": "119Sn"}, "method": {"name": "r²SCAN+rVV10", "program": "dft", "known_error": "In our tests its isomer shifts missed 27 measured ones by 0.12 mm/s on average, and its splittings were typically a quarter off, and too large for tin(II)."}, "notes": ["The parameters are for atoms at rest. Velocities are for the γ ray of 23.87 keV. The splitting has the sign of eQVzz, for the excited level's tabulated quadrupole moment Q of −132 mb (Stone, IAEA, INDC(NDS)-0833, 2021). A site's number counts its element's sites in the structure's order.", "The isomer shift is against CaSnO₃ or SnO₂, from the density at the nucleus by a straight line that is fitted to the measured shifts of 27 sites. How well it ranks similar crystals hasn't been tested.", "Spin–orbit coupling is left out, which can move the gradients at and beside Sn and Te. In our tests it moved some heavy elements' by next to nothing, and Bi's in Bi₂Se₃ by over half.", "Where the asymmetry is near 1, the signs and Vzz's axis say little.", "The remaining notes are on the crystal's structure and ground state.", "Without spin–orbit coupling, a narrow gap in r²SCAN+rVV10 of a compound of Sb, Te, Hg or Tl can be too wide as well as too narrow.", "With spin–orbit coupling a gap in r²SCAN+rVV10 is usually too narrow, so it needn't be nearer the real one than the gap without."], "caution": "The crystal's structure or ground state is in some doubt; see the notes after the results.", "values": {"sites": {"Sn1": {"isomer_shift_mm_per_s": 3.5, "quadrupole_splitting_mm_per_s": -1.17, "Vzz_1e21_V_per_m2": 14.1, "asymmetry": 0.17, "Vzz_axis": "along a"}, "Sn2": {"isomer_shift_mm_per_s": 3.63, "quadrupole_splitting_mm_per_s": 0.68, "Vzz_1e21_V_per_m2": 7.09, "asymmetry": 0.99}, "Sn3": {"isomer_shift_mm_per_s": 3.43, "quadrupole_splitting_mm_per_s": 1.0, "Vzz_1e21_V_per_m2": -12.0, "asymmetry": 0.12, "Vzz_axis": "at 24° to its shortest bond (to S)"}}, "mean_isomer_shift_mm_per_s": 3.5}, "structure": {"cell": {"a": 11.802, "b": 6.223, "c": 6.097}, "sites": [["Sn", "2a", 0, 0.2519, 0], ["Sn", "2a", 0, 0.6957, 0.4623], ["Sn", "4b", 0.236, 0.7351, 0.9475], ["Te", "2a", 0, 0.2023, 0.5082], ["S", "2a", 0, 0.6689, 0.0235], ["S", "4b", 0.2525, 0.3225, 0.013]], "relaxed_in": "r²SCAN+rVV10", "starting_structure": "a calculated one from the Alexandria database"}, "ground_state": {"method": "r²SCAN+rVV10", "program": "dft", "energy_above_hull_meV_per_atom": 88, "magnetic_order": "none"}, "notes_on_the_results": {"notes": ["At Sn2 the asymmetry is so near 1 that the quadrupole splitting and Vzz have no sign.", "By Löwdin's projections, Sn1's valence shell holds 1.85 s and 1.81 p electrons, of which the p orbital along the axis of Vzz holds 0.52 electrons, and the two across it 0.64 each on average; Sn2's valence shell holds 1.87 s and 1.76 p electrons, of which the p orbital along the axis of Vzz holds 0.66 electrons, and the two across it 0.55 each on average; Sn3's valence shell holds 1.84 s and 1.77 p electrons, of which the p orbital along the axis of Vzz holds 0.67 electrons, and the two across it 0.55 each on average. These counts move charge from anions to cations, so they compare only between sites with like neighbours, and to about 0.03 electron. In our tests an imbalance of under 0.2 electron followed the gradient poorly. In a few test crystals an s electron was worth about +3.6 mm/s of shift, and a p electron −0.4.", "The remaining notes are on the crystal's structure and ground state.", "The crystal's relaxation moved far from the starting structure."]}, "run_times": {"this_property": ["r²SCAN+rVV10 single point with electric field gradients (16 atoms, 90 k-points): 14 s on 16 vCPUs (AMD EPYC).", "r²SCAN+rVV10 single point (16 atoms, 90 k-points): 24 s on 16 vCPUs (AMD EPYC).", "Together these used 10 vCPU-minutes."]}}